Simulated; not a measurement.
{"formula": "SrCeMoN4", "space_group": "P2_1/m", "property": "effective masses", "method": {"name": "r²SCAN without spin–orbit coupling or phonons, as the bare bands' conductivity masses, averaged over each edge's carriers at 300 K", "program": "The DFT code and BoltzTraP2 26.3.1"}, "notes": ["A carrier's mass is the harmonic mean over directions.", "The distance to the next band is the least at one k-point, among the states within 0.1 eV of the edge.", "A density-of-states mass gives the effective density of states at 300 K, and can lie under the conductivity mass where a band isn't parabolic.", "Values are capped at 50 mₑ. A heavier mass is only rough, and the interpolation's noise can make it far too light.", "Coordinates of k are in the reciprocal axes of the conventional cell.", "The remaining notes are on the crystal's structure and ground state.", "The gap in r²SCAN is typically 20 to 30% too narrow, by our tests."], "caution": "Some of these results are doubtful; see the notes after them.", "values": {"electron_mass_mₑ": 22, "electron_masses_by_direction_mₑ": {"along b": 13, "at 14° from a": 19, "at 14° from the normal to the ab plane": "over 50"}, "electron_density_of_states_mass_mₑ": 15, "effective_density_of_conduction_states_at_300_K_per_cm3": 1.5e+21, "conduction_bottom_at": "near k = (0.46, 0, −0.13)", "distance_to_the_next_conduction_band_eV": 0.0, "hole_mass_mₑ": 2.3, "hole_masses_by_direction_mₑ": {"along b": 1.1, "at 11° from a": 3.0, "at 11° from the normal to the ab plane": 12}, "hole_density_of_states_mass_mₑ": 3.7, "effective_density_of_valence_states_at_300_K_per_cm3": 1.8e+20, "valence_top_at": "near k = (0.46, 0, −0.13)", "distance_to_the_next_valence_band_eV": 0.3}, "structure": {"cell": {"a": 6.028, "b": 5.894, "c": 7.053, "beta": 107.5}, "sites": [["Sr", "2e", 0.213, 0.25, 0.4295], ["Ce", "2e", 0.2963, 0.25, 0.9541], ["Mo", "2e", 0.7556, 0.25, 0.8203], ["N", "2e", 0.9561, 0.25, 0.0685], ["N", "2e", 0.9619, 0.25, 0.6715], ["N", "4f", 0.4511, 0.5068, 0.2083]], "relaxed_in": "r²SCAN", "starting_structure": "a calculated one from the Alexandria database"}, "ground_state": {"method": "r²SCAN", "program": "dft", "energy_above_hull_meV_per_atom": 76, "magnetic_order": "none"}, "notes_on_the_results": {"notes": ["Electrons, whose edge lies at a point near k = (0.46, 0, −0.13): 13.0 mₑ along b, 18.9 at 14° from a and 130 at 14° from the normal to the ab plane, with a harmonic mean of 21.8. Their density-of-states mass, with all bands and valleys, is 15.0 mₑ. At the edge's own wavevector, the next band lies 0.07 eV higher. Among the states within 0.1 eV of the edge, that vertical distance falls to zero.", "The gap of these bands, 1.30 eV, is well under HSE06's with spin–orbit coupling, 2.21, so their edges may be other states than the real ones, or have other shapes.", "The conduction band may be cerium's 4f, which r²SCAN misplaces."], "on_the_method": {"known_error": "We have no test on bands as narrow as its electrons', whose masses depend strongly on the functional, and whose real carriers often hop as small polarons."}}, "run_times": {"this_property": ["r²SCAN single point with band energies, 5 runs (14 atoms, 40 k-points): from 8 s (bands at 77 k-points) to 24 s (bands at 231 k-points) on 16 vCPUs (Intel Xeon), summing to 87 s.", "r²SCAN single point with band energies (14 atoms, 40 k-points, bands at 1 k-point): 9 s on 4 vCPUs (Intel Xeon).", "BoltzTraP2, band interpolation and Boltzmann transport (14 atoms, 16 bands, 531 irreducible k-points): 10 s on 4 vCPUs (AMD EPYC).", "Together these used 24 vCPU-minutes."]}}